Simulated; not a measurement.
{"formula": "U2Ir2In", "space_group": "P4/mbm", "property": "electric field gradients and quadrupole couplings", "method": {"name": "r²SCAN", "program": "dft", "known_error": "These runs use the DFT code's usual PAW data, as the ground state did."}, "notes": ["The gradients are for atoms at rest. Vzz is the tensor's principal value of largest size. A coupling is the size of eQVzz/h, for the isotope's tabulated quadrupole moment Q (Stone, IAEA, INDC(NDS)-0833, 2021).", "Spin–orbit coupling is left out, which can move the gradients at and beside U, Ir and In. In our tests it moved some heavy elements' by next to nothing, and Bi's in Bi₂Se₃ by over half.", "The remaining notes are on the crystal's structure and ground state.", "A partly filled 5f shell has several states in r²SCAN, and a calculation can end in one that is up to 0.1 eV per atom above the lowest, with another gap and another ranking of the magnetic orders. In our tests, r²SCAN's volumes for metals with moments on uranium ran from 4% too small to 7% too large.", "DFT can miss strong correlation in the 5f bands of uranium, so the real states at the Fermi level may be quite different.", "r²SCAN can give a metal moments that are too large, or that the real one lacks, and can choose the wrong order."], "caution": "Some of these results are doubtful; see the notes after them.", "values": {"sites": {"U": {"Vzz_1e21_V_per_m2": null}, "Ir": {"Vzz_1e21_V_per_m2": -28.3, "asymmetry": 0.8, "Vzz_axis": "at right angles to c", "isotope": "191Ir", "quadrupole_coupling_size_MHz": 558, "highest_NQR_line_MHz": 307}, "In": {"Vzz_1e21_V_per_m2": 7.75, "asymmetry": 0.0, "isotope": "115In", "quadrupole_coupling_size_MHz": 145, "highest_NQR_line_MHz": 24.1}}}, "structure": {"cell": {"a": 7.664, "c": 3.604}, "sites": [["U", "4g", 0.1661, 0.6661, 0], ["Ir", "4h", 0.3619, 0.8619, 0.5], ["In", "2b", 0, 0, 0.5]], "relaxed_in": "r²SCAN", "starting_structure": "a calculated one from the Materials Project"}, "ground_state": {"method": "r²SCAN", "program": "dft", "energy_above_hull_meV_per_atom": 0, "magnetic_order": "antiferromagnetic", "kind_of_order_is_decided_in_this_method": false}, "notes_on_the_results": {"notes": ["In 10²¹ V/m², Vzz comes out as +12.1 (asymmetry 0.56) at U. That isn't given as a value, since the f shell may be partly filled, and this calculation can't be relied on for which of its orbitals are filled.", "By Löwdin's projections in the DFT code, Ir's d orbitals hold 7.90 electrons, and dxy + dx²−y² − (dxz + dyz)/2 − dz² is −0.04, with z along the axis of Vzz. These counts move charge from anions to cations, so they compare only between sites with like neighbours, and to about 0.03 electron. A positive imbalance makes Vzz more positive, but uneven p orbitals, which aren't counted, often outweigh it.", "The gradient at Ir is less sure than the known error says.", "At In, a coarser mesh of k-points may change the gradient by up to a quarter, or by 0.04 × 10²¹ V/m² where it is small.", "The gradients are those of the magnetic state, whose order, uneven filling of the orbitals or slight distortion can give a site a gradient or an asymmetry that the structure's symmetry forbids. Where it makes a site's atoms differ, the largest is given. Vzz runs from +6.37 to +7.75 at In. An NQR line leaves out the hyperfine field of that order, which would split it.", "Where the asymmetry is near 1, Vzz's sign and axis say little.", "The remaining notes are on the crystal's structure and ground state.", "The ground state's moments on uranium are the spins alone, without the orbital moments that spin–orbit coupling brings. The real moments on uranium, and their order, may be quite different, and in many such metals they vanish.", "The magnetic order is undecided, since the lowest states are too close to rank with confidence.", "In its magnetic order, a distortion shifts atoms by up to 0.01 Å, which is averaged out in the structure that is given."]}, "run_times": {"this_property": ["r²SCAN single point with electric field gradients, 2 runs (20 atoms, 500 k-points, spin-polarised): 6.8 to 8.9 min each on 16 vCPUs (Intel Xeon).", "r²SCAN search for the lowest filling of the orbitals with electric field gradients (20 atoms, 500 k-points, spin-polarised): 21 min on 16 vCPUs (Intel Xeon).", "r²SCAN single point with electric field gradients on a coarser k-mesh as a check, 2 runs (20 atoms, 256 k-points, spin-polarised): 1.9 to 4.4 min each on 16 vCPUs (Intel Xeon).", "r²SCAN search for the lowest filling of the orbitals with electric field gradients on a coarser k-mesh as a check (20 atoms, 256 k-points, spin-polarised): 10 min on 16 vCPUs (Intel Xeon).", "r²SCAN single point (20 atoms, 256 k-points, spin-polarised): 1.8 min on 16 vCPUs (AMD EPYC).", "Together these used 15 vCPU-hours."]}}